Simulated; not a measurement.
{"formula": "VCrIrSi", "space_group": "F-43m", "property": "optical response and colour of a metal", "method": {"name": "r²SCAN", "program": "dft", "known_error": "In our tests on 21 metals, its reflectance near 633 nm missed the measured one by 4 percentage points in the median, but by 19 to 28 in copper, TiN and AuAl₂, and in an earlier test by 38 in VN."}, "notes": ["The spectrum is that of independent particles, without local fields or spin–orbit coupling. The free electrons' damping isn't calculated, but taken as 0.1 eV. The transitions between bands are smeared by 0.1 eV, and their lifetimes, which would smooth peaks and dips, are left out.", "A reflectance is a flat surface's at normal incidence, and the colour is that of its mirror reflection in daylight. They and ε are means over polarisations. The film is free-standing and has that mean ε, and the sunlight is AM1.5G. The sphere is far smaller than the wavelength, and a value for a range is a mean over photon energy. The dip is the lowest clear local minimum from 390 to 750 nm, and its place is only rough.", "The lowest plasmon is taken as the first energy at which ε₁ rises through zero with an ε₂ under 2, or under 5 if that zero is sharp. The strongest peak of energy loss can lie far higher. Over 8 eV ε₁ often grazes zero, so the plasmon can be many eV wide, and another zero could have counted. Its energy hasn't been tested against measurement.", "The remaining notes are on the crystal's structure and ground state.", "r²SCAN puts the magnetic metals Cr, Fe and Co too low in energy beside many of their compounds, so one that has been made can seem unstable, most of all where that element is among its competing phases."], "structure": {"cell": {"a": 5.84}, "sites": [["V", "4a", 0, 0, 0], ["Cr", "4c", 0.25, 0.25, 0.25], ["Ir", "4d", 0.75, 0.75, 0.75], ["Si", "4b", 0.5, 0.5, 0.5]], "relaxed_in": "r²SCAN", "starting_structure": "a calculated one from the Open Quantum Materials Database"}, "values": {"unscreened_plasma_energy_of_free_electrons_eV": 2.23, "lowest_plasmon_eV": 21.42, "interband_onset_eV": null, "reflectance_percent": {"450 nm": 62, "550 nm": 61, "633 nm": 63, "650 nm": 62}, "permittivity_at_633_nm": {"ε1": 18, "ε2": 48}, "dip_in_reflectance": {"wavelength_nm": 400, "reflectance_percent": 51}, "interband_ε2": {"0.5 eV": 4.0, "0.75 eV": 4.8, "1 eV": 10, "1.25 eV": 32, "1.5 eV": 38, "2 eV": 48, "3 eV": 18, "5 eV": 11}, "colour_CIELAB": {"L*": 83, "a*": 1, "b*": 1, "C*": 1}, "sunlight_absorbed_by_an_opaque_piece_percent": 41, "daylight_through_a_10_nm_film_percent": 10, "absorption_of_a_small_sphere_in_water_um2_per_um3": {"400 to 700 nm": 8.6, "700 to 1350 nm": 1.5}, "mean_interband_ε2_from_800_to_2500_nm": 17}, "ground_state": {"method": "r²SCAN", "program": "dft", "energy_above_hull_meV_per_atom": 126, "magnetic_order": "none"}, "notes_on_the_results": {"notes": ["The mean ε₁ first rises through zero at 0.39 eV, but with an ε₂ of 14 that is too damped to count as a plasmon. The lowest zero that is sharp, or has little loss, is the plasmon at 21.42 eV.", "Up to 8 eV, the mean ε₂ of the transitions between bands has local peaks of 48 at 2.0 eV and 14 at 5.4 eV. It is already over 1 at 0.3 eV, the lowest energy that is looked at, so no onset is given. A clear window, in which it stays under 1 just above the plasmon, is looked for only where the plasmon lies under 5 eV.", "Between 0.5 and 5 eV, a small sphere of it in water absorbs with its most prominent peak at 4.43 eV, where its cross-section for each volume is 44 μm² per μm³ and ε is −1.5 + 11i. The sphere's plasmon needs ε₁ near −3.5 and a small ε₂."]}, "run_times": {"this_property": ["r²SCAN single point with independent-particle optics (4 atoms, 11×11×11 k-mesh, 57 bands, k·p interpolation between the k-points): 17 s on 4 vCPUs (AMD EPYC)."]}}